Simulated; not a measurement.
{"formula": "NbOCl2", "space_group": "C2/m", "property": "relaxed structure and formation energy", "method": {"name": "r²SCAN+rVV10", "program": "dft", "known_error": "On layered crystals in our tests, it missed measured formation enthalpies by 0.08 eV per atom and volumes by 1.9% on average. Its competing phases and elements may have used any of our builds. Put on one zero, their energies agreed within 0.13 meV per atom in nine of ten, but about one magnetic run in fifty ended in another state."}, "notes": ["A learned potential took the relaxation's first steps, and DFT finished it. No distortion of lower symmetry was looked for, except any that an order of spins or orbitals brings, so the crystal may be unstable against one.", "The hull is built from a list of measured and predicted phases of these elements, in the same method. Most of those were relaxed by a learned potential and then loosely by DFT, which in a few left the potential's cell as it was.", "In our tests the cohesive energies of 22 transition metals missed by 0.4 eV per atom on average, and a compound carries its elements' errors in proportion.", "A label such as Cl1 counts that element's sites, in the structure's order.", "The formation energy is relative to bcc Nb, O₂ molecules and Cl₂ molecules."], "caution": "Some of these results are doubtful; see the notes after them.", "values": {"formation_energy_eV_per_atom": -2.124, "energy_above_hull_meV_per_atom": 0, "cohesive_energy_eV_per_atom": 5.19, "band_gap_eV": 0.91, "gap_is_direct": false, "least_direct_gap_eV": 1.01, "density_g_per_cm3": 3.73, "volume_Å3_per_atom": 20.0, "magnetic_order": "none", "dimensions_of_bonding": 2, "is_polar": false, "nearest_neighbours_Å": {"Nb–O": 1.92, "Nb–Cl": 2.43}, "neighbours": {"Nb": "2 O at 1.92 Å (175° apart), 4 Cl at 2.43 to 2.54 Å and 1 Nb at 2.93 Å [NbO₂Cl₄ octahedron, angles 84 to 106°]", "O": "2 Nb at 1.92 Å (175° apart)", "Cl1": "2 Nb at 2.52 and 2.54 Å (96° apart)", "Cl2": "2 Nb at 2.43 and 2.44 Å (74° apart)"}, "lowest_mixture_of_other_formulas": [{"formula": "Nb3Cl8", "space_group": "P-3m1", "share_of_atoms": 0.393, "formation_energy_eV_per_atom": -1.655, "structure_is_from": "the Materials Project"}, {"formula": "NbOCl3", "space_group": "P-42_1m", "share_of_atoms": 0.357, "formation_energy_eV_per_atom": -1.979, "structure_is_from": "the Materials Project"}, {"formula": "Nb2O5", "space_group": "C2/c", "share_of_atoms": 0.25, "formation_energy_eV_per_atom": -2.932, "structure_is_from": "the Materials Project"}], "energy_above_that_mixture_meV_per_atom": -35}, "measured": ["Measured on NbOCl2 (C2): formation enthalpy -185 kcal/mol (298 K).", "Measured on NbOCl2 (C2): formation enthalpy -185.1 kcal/mol, or -2.007 eV/atom (298 K).", "Measured on NbOCl2 (C2): formation enthalpy -185.1 kcal/mol (298 K)."], "structure": {"cell": {"a": 12.937, "b": 3.83, "c": 6.707, "beta": 105.64}, "sites": [["Nb", "4i", -0.0001, 0, 0.2187], ["O", "4i", 0.4976, 0, 0.2285], ["Cl", "4i", 0.1353, 0, 0.5687], ["Cl", "4i", 0.1562, 0, 0.0828]], "relaxed_in": "r²SCAN+rVV10", "before_relaxation": {"source": "a calculated one from the Open Quantum Materials Database", "space_group": "C2/m", "cell": {"a": 13.807, "b": 3.886, "c": 6.75, "beta": 105.52}, "sites": [["Nb", "4i", 0, 0, 0.2193], ["O", "4i", 0.4997, 0, 0.2286], ["Cl", "4i", 0.1275, 0, 0.5696], ["Cl", "4i", 0.1473, 0, 0.081]]}}, "notes_on_the_results": {"notes": ["Through its 2 O and 4 Cl, Nb shares edges with 2 Nb, and corners with 2 Nb (Nb–O–Nb 175°).", "The strongest bonds, judged by their lengths, form layers, and the shortest contact between those is Cl–Cl at 3.50 Å.", "Another structure of this formula, one from the Materials Project in space group C2, lies 3 meV per atom below the crystal, which counts as a tie, and has nearly the same volume.", "No lower state came from starting with parallel or opposed spins.", "The band gap is indirect, from a point near k = (0.87, 0.38, 0.19) to the zone-boundary point k = (1, 0, −0.5). The least direct gap lies at the zone-boundary point k = (1, 0, −0.5). Here k is in the reciprocal axes of the conventional cell.", "At its size, the gap in r²SCAN+rVV10 is typically 20 to 40% too narrow, by our tests, and can be under half the real one."]}, "run_times": {"relaxation_and_ground_state": ["The learned potential PET-MAD, first guess at the structure, which DFT may not use (8 atoms): 9 s on 4 vCPUs (Intel Xeon).", "r²SCAN+rVV10 single point, 4 runs (8 atoms): from 6 s (80 k-points, light settings) to 11 s (80 k-points, spin-polarised, light settings) on 4 vCPUs (AMD EPYC), summing to 38 s.", "r²SCAN+rVV10 relaxation, 2 runs (8 atoms): 7 s (240 k-points, 2 steps) and 8 s (135 k-points, 8 steps) on 16 vCPUs.", "r²SCAN+rVV10 single point with band energies (8 atoms, 144 k-points, bands at 239 k-points): 6 s on 16 vCPUs (Intel Xeon).", "r²SCAN+rVV10 single point with band energies, 2 runs (8 atoms, 144 k-points): 8 s (bands at 11 k-points) and 9 s (bands at 42 k-points) on 4 vCPUs (AMD EPYC).", "Together these used 9.9 vCPU-minutes."]}}